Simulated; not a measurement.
{"fragment": "Co(CO)", "formula": "CoCO", "covered_by": "SiCl*, 10 in the cell, or 8.5 a nm²", "face": "CoSi(100)", "about": "Part of a network of reactions for the thermal atomic layer deposition of CoSi on itself. The slab was cut from the crystal at rev-vdW-DF2's lattice (a = 4.419 Å), and is 7.5 Å thick, with its lowest 50% of atoms held and Co and Si outermost. In rev-vdW-DF2 it had the lowest surface energy, by only 1 to 3%, of 29 endings of 6 low-index faces that aren't polar, each in its smallest cell, at chemical potentials midway between those of the film's equilibria with its two neighbouring solids. In rev-vdW-DF2's tests of this slab with Cl, CO and an adatom, a finer k-mesh than the energies' moved an energy of adsorption by up to 0.008 eV (0.5%), a wider cell (where the site was the same) by 0.005 eV (0.3%), and more held layers by 0.01 eV (0.7%), where the percentages are of those energies' mean size. The clean slab has no moment in rev-vdW-DF2, but r²SCAN+rVV10 has a magnetic state that is 20 meV an atom lower, which isn't used.", "method": "Plane-wave PAW DFT in our DFT code. rev-vdW-DF2 made the structures and vibrations, from starts that learned potentials proposed, and r²SCAN+rVV10, optB88-vdW and RPBE are single points on those structures. optB88-vdW is close kin to rev-vdW-DF2, so their agreement shows little. RPBE has no dispersion, so it binds large fragments too weakly, to the slab and to each other. A star marks what is adsorbed. Energies are electronic, with no zero-point energy unless they say so. PET-MAD ran with D3 dispersion. The slab is Co48Si48, with its lowest 48 atoms held, in a cell of 1.17 nm² by 25 Å, with a dipole correction. Its k-mesh is 2×2 shifted for structures and 3×3 for energies, which are extrapolated from a Gaussian smearing of 0.2 eV. Each energy had a search for lower electronic states. rev-vdW-DF2's also tested for a magnet, and the other methods have spin only where it found one. In a bond or a structure the slab's atoms are marked (s) and the layer's (l), and z is from the slab's highest atom under the layer alone. Atoms count as bonded within 1.22 times the sum of their covalent radii plus 0.1 Å, and hollows of different stacking aren't told apart. Wavenumbers are with the slab held still, so by the reduced mass the stretch of a bond to one of its atoms is too low, by up to about half where that atom is much the lighter. The layer is held still too, so the stretch of a heavy atom's bond to one of its light atoms can be several times too low. The layer's copies are spectators, and whatever the equation names is added to them. Every structure has that same count, which stay whole on the slab but are arranged anew, and its energy is taken against the layer alone, as its own search arranged it, which needn't be the lowest way. What is added can squeeze the spectators into the rest of a small cell, which can cost more than on a wide face at this coverage. Only a metal atom that is added, bare or in a complex, may bond to spectators, and not if one of its ligands is their like. Any other bond to one counts as another species, and so as another step. Whether such a layer would form, or last at a process's temperature, isn't tested here.", "the_layer_alone_in_rev-vdW-DF2": {"copies_by_their_bonds": {"Si to 2 Co and 3 Si": 4, "Si to 1 Co and 1 Si": 3, "Si to 2 Co and 2 Si": 2, "Si to 1 Co and 2 Si": 1}, "contacts_of_bonding_length_between_copies": {"Si–Si": 7}}, "known_errors": ["Against 9 binding energies of H, O and small molecules on Ru, Rh and Ir, derived from measurements, the mean absolute error was 0.33 eV (29% of the mean size) in rev-vdW-DF2, 0.49 (43%) in r²SCAN+rVV10, 0.33 (29%) in optB88-vdW and 0.29 (25%) in RPBE. In rev-vdW-DF2, all of them were too strong. RPBE's error is mostly that of NH₃ and two alkanes, which it binds too weakly or not at all. In rev-vdW-DF2, 7 differences between them of over 0.2 eV (0.61 on average) were 25% off, and 100% had the right sign. So rev-vdW-DF2 missed our pass mark (0.2 eV and 25%, with differences under 50% off and 85% right in sign). Trends between faces are barely tested. No measured case had a halogen, a precursor or a large ligand, or was on Mo or a compound.", "In all 26 whole reactions that were checked against tabulated enthalpies (of metal halides, carbonyls and RuO₄), all four methods put the way from the gaseous precursor to the film too far uphill, by a mean 1.6 to 1.9 eV a molecule (47% to 57% of the mean size). Their spread doesn't show this error, and how it's shared among the steps is unknown.", "That check is of clean faces. Among spectators only two values were checked, water's binding among O on Ru and CO's barrier to burning among O on Rh (with 0.44 of a layer, against the measured 0.5), and the mean absolute error was 0.18 eV (20% of the mean size) in rev-vdW-DF2, 0.33 (37%) in r²SCAN+rVV10, 0.18 (21%) in optB88-vdW and 0.27 (30%) in RPBE. These are too few for a pass.", "A lower arrangement may exist. A fragment that is no step's reactant has seldom had such a start.", "Of 161 random states and tops on covered faces, a search twice as long from another seed found one lower by over 0.1 eV for 29 (18%), by 1.12 eV at most, and only a higher one for 25. It found one for 1 of the 2 that had none.", "In 14 random cases with no spin in the narrower cells, VASP's r²SCAN+rVV10 gave the saddles' heights over their two ends within 0.008 eV of this program's on average (1.0% of their mean size), and 0.04 eV at worst."], "search": "The learned potential PET-MAD relaxed 56 starts, and then 32 changes to the lowest. Some were set aside, as a spectator broke up (30 starts); it broke up (2 starts); a spectator rose out of contact with the slab (1 start). Another learned potential relaxed the lowest again. DFT relaxed 2 of the proposed structures.", "reaction": "Co(solid) + CH4(g) + H2O(g) → Co(CO)* + 3 H2(g)", "its_energy_eV": {"covered": {"rev-vdW-DF2": 0.89, "r²SCAN+rVV10": 1.32, "optB88-vdW": 0.75, "RPBE": 1.8, "range": "1.05 eV, 88% of their mean size (0.57 eV without RPBE)", "signs": "agree"}, "clean": {"rev-vdW-DF2": 1.7, "optB88-vdW": 1.61, "RPBE": 1.96}}, "rise_from_the_clean_face_eV": {"rev-vdW-DF2": -0.81, "r²SCAN+rVV10": -0.87, "optB88-vdW": -0.86, "RPBE": -0.17, "range": "0.70 eV, 103% of their mean size (0.06 eV without RPBE)", "signs": "agree"}, "in_rev-vdW-DF2": {"bonded": "Co to 3 Co and 2 Si; Co to a spectator's Si (×2)", "bonded_on_the_clean_face": "Co to 3 Co and 2 Si; C to 1 Co", "bonds_to_the_slab_Å": {"Co1–Si(s)": [2.24, 2.33], "Co1–Co(s)": [2.65, 2.75, 2.76]}, "own_bonds_Å": {"Co1–C2": 1.73, "C2–O3": 1.16}, "bader_charge_e": -0.61, "bader_charges_e": {"Co1": -0.36, "C2": 0.86, "O3": -1.11}, "work_function_eV": {"the_layer_alone": 5.46, "with_it": 5.34}, "wavenumbers_cm-1": "97 139 182 260 266 481 489 562 1980", "to_the_nearest_spectators_Å": ["Co1–Si(l) 2.15", "Co1–Si(l) 2.24", "O3–Cl(l) 3.06"], "structure_Å": "Co1 0.00 0.00 1.12; C2 -0.90 0.77 2.39; O3 -1.38 1.32 3.28; Co(s) -1.45 0.15 -1.09; Si(s) 0.73 -0.79 -0.94; Si(s) 0.00 1.85 -0.14; Co(s) -0.76 -2.35 -0.12; Co(s) 2.45 0.67 0.07; Si(l) 1.77 0.59 2.19; Si(l) -0.56 -1.98 2.00; Cl(l) -4.16 0.11 3.70"}, "notes": ["The solid metal has r²SCAN+rVV10's own change with spin, which is larger than rev-vdW-DF2's. So no energy against it is given in that method where the surface takes rev-vdW-DF2's."], "doubts": ["Some of these results are doubtful; see the notes after them."], "notes_on_the_results": {"doubts": ["Co(CO)* on the clean face has a moment, but r²SCAN+rVV10 would make the whole slab a magnet. So that method ran without spin, and its energy includes rev-vdW-DF2's change with spin, of -0.05 eV."]}, "run_times": ["a search for a fragment's layers with the learned potential PET-MAD (132 atoms): 4,840 s on 16 vCPUs (AMD EPYC).", "anneals by molecular dynamics, and relaxations with a learned potential, and not DFT (116 atoms): 110 s on one shared H100.", "relaxations with a learned potential, and not DFT, 2 runs (116 to 119 atoms): 1 s each on one shared H100.", "rev-vdW-DF2 relaxation of a slab in our DFT code, 7 runs (116 to 119 atoms): 95 to 670 s each on 16 vCPUs (AMD EPYC, Intel Xeon).", "rev-vdW-DF2 single point on a slab in our DFT code, with a search for lower electronic states, 3 runs (116 to 119 atoms): 109 to 774 s each on 16 vCPUs (AMD EPYC, Intel Xeon).", "a search for a fragment's poses with the learned potential PET-MAD (99 atoms): 871 s on 16 vCPUs (AMD EPYC).", "a search for a fragment's poses among spectators with the learned potential PET-MAD (119 atoms): 696 s on 16 vCPUs (AMD EPYC).", "r²SCAN+rVV10 single point on a slab in our DFT code, with a search for lower electronic states, 2 runs (116 to 119 atoms): 223 to 292 s each on 16 vCPUs (AMD EPYC).", "optB88-vdW single point on a slab in our DFT code, with a search for lower electronic states, 2 runs (116 to 119 atoms): 70 to 80 s each on 16 vCPUs (AMD EPYC).", "RPBE single point on a slab in our DFT code, with a search for lower electronic states, 2 runs (116 to 119 atoms): 73 to 79 s each on 16 vCPUs (AMD EPYC).", "rev-vdW-DF2 force constants of an adsorbate by finite differences in our DFT code (119 atoms): 865 s on 16 vCPUs (Intel Xeon)."]}